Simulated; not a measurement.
{"formula": "Ga2SbP", "space_group": "P-4m2", "property": "orbital make-up of the electronic states", "method": {"name": "r²SCAN+rVV10, with Löwdin's projections of the states", "program": "our DFT code", "known_error": "In our tests on 61 crystals, our DFT code and VASP agreed within 0.05 eV on a centre and 1 point on a share nine times in ten, but another choice of orbitals often changes a share by 10 to 60% of itself, and typically moves a centre by 0.1 eV, or by 0.3 for an early metal's d and 0.7 for a metal's p."}, "notes": ["Our DFT code projects the states on free atoms' orbitals, made orthogonal by Löwdin's method, and our own script averages over energy, so counts and shares are approximate.", "A shell's centre is the mean energy of the middle 80% of its filled states, over all its element's atoms, and its marks are the means around their 10% and 90% points. Its count includes its share of the bonds, so a formally empty shell has one too.", "Energies are from the valence-band top, and states are counted down to −17 eV. A shell may have gaps between its marks, so its centre is a mean and needn't be a level. Weight in a distant band can pull a mark far out, and the centre too.", "The shares of the highest filled and the lowest empty state are means over any states that are degenerate with them. Those within 0.3 eV can differ, since a flatter band nearby can outweigh that state.", "The rest of the states lies in shells that aren't named, such as most elements' outer s, or in no orbital, as between the atoms.", "These states are calculated without spin–orbit coupling, which would split Sb 5p.", "The remaining notes are on the crystal's structure and ground state.", "With spin–orbit coupling a gap in r²SCAN+rVV10 is usually too narrow, so it needn't be nearer the real one than the gap without."], "caution": "The crystal's structure or ground state is in some doubt; see the notes after the results.", "values": {"filled_shells": {"Ga 4s": {"electrons_per_atom": 1.1, "centre_eV": -7.34, "lower_mark_eV": -11.7, "upper_mark_eV": -3.9}, "Ga 4p": {"electrons_per_atom": 2.0, "centre_eV": null, "lower_mark_eV": null, "upper_mark_eV": -1.4}, "Sb 5s": {"electrons_per_atom": 1.4, "centre_eV": -9.62, "lower_mark_eV": -11.4, "upper_mark_eV": -5.2}, "Sb 5p": {"electrons_per_atom": 3.4, "centre_eV": -2.97, "lower_mark_eV": -6.8, "upper_mark_eV": -0.9}, "P 3p": {"electrons_per_atom": 3.7, "centre_eV": -3.69, "lower_mark_eV": -6.9, "upper_mark_eV": -1.6}}, "shares_within_0.3_eV_of_the_valence_band_top_percent": {"Sb 5p": 54, "P 3p": 24, "Ga 4p": 19, "the rest": 2}, "shares_within_0.3_eV_of_the_conduction_band_bottom_percent": {"Ga 4s": 32, "Ga 4p": 24, "P 3p": 9, "Sb 5p": 5, "the rest": 29}, "shares_of_the_highest_filled_state_percent": {"Sb 5p": 58, "P 3p": 24, "Ga 4p": 16, "the rest": 2}, "shares_of_the_lowest_empty_state_percent": {"Ga 4s": 33, "Ga 4p": 27, "Sb 5s": 2, "the rest": 38}}, "structure": {"cell": {"a": 4.075, "c": 5.787}, "sites": [["Ga", "2g", 0, 0.5, 0.2761], ["Sb", "1a", 0, 0, 0], ["P", "1c", 0.5, 0.5, 0.5]], "relaxed_in": "r²SCAN+rVV10", "starting_structure": "a calculated one from the Open Quantum Materials Database"}, "ground_state": {"method": "r²SCAN+rVV10", "program": "our DFT code", "energy_above_hull_meV_per_atom": 77, "magnetic_order": "none"}, "notes_on_the_results": {"notes": ["Part of Ga 4p lies far down, among the s bands, which pull its lower mark down to −10.9 eV, and can pull its centre too, which comes out at −4.51 eV, so neither is given as a value.", "The remaining notes are on the crystal's structure and ground state.", "In r²SCAN+rVV10, a gap as narrow as this crystal's is often half the real one, or less."]}, "run_times": {"this_property": ["Our DFT code, r²SCAN+rVV10 single point with density of states (4 atoms, 245 k-points, 1,960-point k-mesh for the density of states): 18 s on 4 vCPUs (AMD EPYC)."]}}